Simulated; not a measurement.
{"formula": "Gd3NbO7", "space_group": "C222_1", "property": "altermagnetism and spin splitting", "method": {"name": "r²SCAN", "program": "dft", "known_error": "Its classing of a given order agreed with a second analysis for all 137 antiferromagnets in our tests, and r²SCAN overstated the largest splitting by 40% in the one metal that we set against photoemission (Yang et al., arXiv:2405.12575)."}, "notes": ["These values belong to the calculated collinear order, which may well not be the real one, and another order would have others.", "A mean splitting is over a k-mesh with points where symmetry allows no splitting, which in our tests made it typically 5% too low, and can hide most of a small one.", "The search can miss an order that alternates from cell to cell, which would be no altermagnet. In our tests on 166 altermagnets that such a search had put below all other sorts of order, a missed one cut that lead by over 25% in a quarter of them, and lay below the altermagnet in two.", "The remaining notes are on the crystal's structure and ground state.", "In a wide-gap oxide of Ti, V, Nb, Ta, Mo or W, the gap in r²SCAN is typically 0 to 15% below the measured edge of absorption, by our tests.", "r²SCAN can choose the wrong magnetic order, or give one to a crystal that really has none."], "caution": "The crystal's structure or ground state is in some doubt; see the notes after the results.", "values": {"is_altermagnet": true, "largest_spin_moment_within_a_sphere_μB": 6.87, "wave_type": "d", "mean_splitting_in_the_top_1_eV_of_filled_states_eV": 0.012, "mean_splitting_in_the_bottom_1_eV_of_empty_states_eV": 0.006, "largest_splitting_in_those_filled_states_eV": 0.091, "is_clearly_below_other_sorts_of_order": false, "best_other_order_less_best_altermagnet_meV_per_magnetic_atom": 0.1}, "structure": {"cell": {"a": 7.601, "b": 10.618, "c": 7.522}, "sites": [["Gd", "4a", 0.0349, 0, 0], ["Gd", "8c", 0.2324, 0.2685, 0.7593], ["Nb", "4a", 0.5024, 0, 0], ["O", "4b", 0, 0.1288, 0.25], ["O", "4b", 0, 0.5653, 0.25], ["O", "4b", 0, 0.8612, 0.25], ["O", "8c", 0.1762, 0.3729, 0.0439], ["O", "8c", 0.204, 0.3778, 0.4771]], "relaxed_in": "r²SCAN", "starting_structure": "a calculated one from the Materials Project"}, "ground_state": {"method": "r²SCAN", "program": "dft", "energy_above_hull_meV_per_atom": 0, "magnetic_order": "antiferromagnetic", "kind_of_order_is_decided_in_this_method": false}, "notes_on_the_results": {"notes": ["In the calculated order, spins are opposed in all of the Gd2–Gd2 pairs at 3.54 Å and in none of the Gd1–Gd2 pairs at 3.60 Å. An element's sites are numbered as they come in the structure. The real crystal's pattern can be another.", "It is an altermagnet, of d-wave type. No translation or inversion takes one spin's atoms to the other's, but a twofold rotation does. So the two spins' bands are split, with a sign that changes across two surfaces through Γ. Of the orders that were searched, the best that isn't an altermagnet lies within 0.5 meV per Gd of it, which is too close to rank. That compares the best order of each sort on the structure and k-points of the search's rougher runs, and so leaves out what each gains by relaxing.", "The splittings leave out spin–orbit coupling, and are between each band and the same band of the other spin at its k-point. The largest splitting found in the top 1 eV of the filled states is 0.091 eV, between −0.71 and −0.62 eV from the valence top, at a point near k = (0, 0.67, 0.25). Bands are paired in order of energy, which understates a splitting where they cross. Here k is in the reciprocal axes of the conventional cell.", "The remaining notes are on the crystal's structure and ground state.", "The magnetic order is undecided, since the lowest states are too close to rank with confidence.", "The gap depends on the order: in r²SCAN and on the same k-points, another state, with a net moment of 7.0 μB per formula unit, has a gap that is 0.16 eV narrower."]}}